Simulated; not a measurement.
{"material": "amorphous SiO₂/largely crystalline HfO₂ with an oxide layer of 50% Mg and 50% W, at 3.6×10¹⁴ cations/cm²", "family": "thinner and thicker dipole layers between amorphous silica and largely crystalline hafnia", "design": {"dopant": "Mg", "codopant": "W", "share": 50, "cations": 4}, "added_cations_1e14_per_cm2": {"Mg": 1.81, "W": 1.81}, "method": "Learned potentials made this structure. NEP89 quenched the two films, and PET-MAD relaxed them, and then, with every mass set to 25 u, melted the middle of the stack at 5000 K, held it at 3200 K for 4.5 ps, cooled it to 1400 K in 9 ps and then to 100 K, and relaxed it. r²SCAN at 500 eV (PAW, Γ point, dipole correction) then relaxed it for up to 12 steps, towards 0.12 eV/Å. Atoms tagged 0 stayed where the potentials put them, and those tagged 2 moved as one body. The undoped stacks' and crystalline oxides' values were calculated beforehand in the DFT code, with the same PAW files. A threshold shift is the vacuum step of a blank, which is the same stack with a layer of HfO₂, less this stack's. The blank's layer has as many cations as this one. What HSE06 adds to the blank is taken from a blank with eight. No cell was tested for whether bonds still join the silica to the hafnia.", "check_against_measurements": "At this dose the method failed its check. With La, Al and Y, mean shifts from the blank were 0.165 V off, where predicting no shift gives 0.166, though the three came out in the measured order. From the stack with no layer, which wasn't the check's zero, they were 0.05 V off. The measured values were interpolated or scaled from other doses, and the other elements and quantities are unchecked at this one. Measured with Mg alone, in other stacks: −0.2 V (Ritzenthaler et al., ICICDT 2015) and −0.5 V (Sato et al., VLSI Symposium 2008), both at unknown doses. No measured shift was compared for W.", "limits": "There is no silicon channel, gate metal or fixed charge, and the layer was put at the interface by hand. The potentials have no explicit long-range electrostatics. PET-MAD's energies favour large dipoles more than r²SCAN's do, so it probably exaggerates differences between layers. The slab's free faces can set its gap. The melt's height is fixed by an assumed volume for each oxide, which the added thickness mostly repeats.", "note": "This is one small glass. Its step scatters from glass to glass by 0.6 to 1.2 V, depending on the layer, so only the mean of many is a prediction. A state's shares are as the DFT code divides it among the atoms, and another division would give other shares.", "zero_of_the_shifts": "The blank only adds HfO₂ to HfO₂, which should shift nothing, yet its vacuum step lies 0.21 ± 0.05 V from that of the stack with no layer, for an unknown cause. So the zero of these shifts is unsure by about that much, and those from the blank were mostly more negative than the measured ones.", "threshold_shift_of_all_cells_V": {"mean": -0.209, "standard_error": 0.069, "cells": 128, "mean_from_the_stack_with_no_layer": 0.004}, "r2SCAN": {"vacuum_step_hafnia_less_silica_eV": -1.844, "slab_gap_eV": 3.577, "highest_filled_state_shares": {"O": 0.96, "Si": 0.0, "Hf": 0.04, "W": 0.0, "Mg": 0.0}, "lowest_empty_state_shares": {"O": 0.41, "Si": 0.01, "Hf": 0.07, "W": 0.52, "Mg": 0.0}, "threshold_shift_V": -0.147, "largest_force_left_eV_per_angstrom": 0.079, "dopants": {"Mg": {"effective_coordination_number": 4.13, "oxygen_bond_angstrom": 2.022, "share_of_its_oxygens_on_Si": 0.25, "share_of_its_oxygens_on_Hf": 1.0}, "W": {"effective_coordination_number": 4.78, "oxygen_bond_angstrom": 1.85, "share_of_its_oxygens_on_Si": 0.1, "share_of_its_oxygens_on_Hf": 0.9}}, "Si_O_Si_bridges": 43, "oxygens_on_one_Si": 10, "O_O_bonds": 0}, "structure_from_the_learned_potentials": {"cell_angstrom": [10.5, 10.5, 28.0], "elements": "O O O Si O O O Si Si Si O O O O Si O O O O O O O O O O Si Si O O O Si Si O Si O O Si O O O Si Si Si O Si O O Si O O O O O O O O Si O Si O O Si Si O Si O Si Si O Si O O O Hf O O Hf O O Hf O O O Hf O O Hf Hf Hf O O Hf Hf O O O Hf Hf O O O O O O O Hf O Hf Hf Hf O O O O O O O Hf O O Hf O O Hf O Hf O O O Hf Hf O Hf O O O O O O O O Hf Hf O W O Mg Mg O O O W O O O O", "tags": "100111011010110110000010100110101110001000001010011100100010110000110111221221111112122221112211212222122111121212221111221121111111212112222121111111111111", "positions_angstrom": [[7.082, 9.544, 12.273], [8.244, 7.063, 5.153], [1.873, 1.411, 6.973], [4.648, 5.876, 13.178], [3.363, 6.449, 12.379], [2.177, 6.142, 10.168], [1.326, 9.439, 7.242], [7.682, 6.646, 10.746], [10.07, 2.756, 9.604], [7.905, 9.722, 8.449], [7.22, 2.742, 12.069], [9.821, 8.393, 6.432], [9.024, 7.463, 11.218], [4.011, 5.412, 14.618], [4.308, 3.884, 6.362], [2.432, 1.518, 11.674], [5.927, 3.581, 10.02], [9.495, 9.501, 8.778], [7.973, 9.884, 5.238], [5.726, 4.216, 5.638], [7.394, 2.097, 5.506], [3.8, 10.243, 7.467], [3.518, 3.721, 10.495], [7.485, 3.846, 7.555], [7.624, 6.134, 9.217], [7.238, 3.66, 5.942], [0.405, 1.994, 6.722], [1.099, 3.017, 9.97], [7.491, 5.274, 11.582], [1.698, 5.361, 7.709], [6.129, 9.164, 11.008], [2.68, 9.256, 8.089], [1.846, 4.222, 12.149], [2.214, 3.013, 11.121], [9.404, 1.913, 10.848], [7.784, 0.582, 7.568], [1.443, 4.853, 6.178], [3.001, 4.612, 5.668], [5.232, 4.538, 12.479], [8.394, 4.509, 5.164], [8.338, 4.94, 8.413], [3.43, 1.327, 7.362], [1.965, 6.646, 8.648], [0.536, 7.417, 8.705], [7.26, 10.466, 13.57], [4.382, 4.26, 7.966], [9.248, 4.145, 9.486], [0.031, 8.687, 7.834], [7.431, 8.528, 7.41], [2.405, 9.706, 9.621], [4.601, 9.578, 11.302], [7.715, 9.463, 14.796], [0.649, 3.451, 6.085], [0.347, 5.81, 5.375], [6.889, 9.816, 9.702], [4.195, 2.248, 6.275], [9.213, 5.822, 5.69], [9.158, 5.789, 7.317], [6.444, 4.035, 11.516], [9.852, 1.128, 5.842], [0.866, 8.993, 11.814], [2.012, 5.789, 11.739], [8.248, 0.815, 6.014], [3.086, 7.684, 8.029], [8.273, 8.459, 5.995], [10.147, 2.132, 8.117], [10.305, 7.843, 12.193], [4.476, 3.332, 9.288], [3.798, 1.894, 8.834], [8.744, 2.25, 12.31], [0.644, 6.425, 12.384], [6.348, 7.558, 10.883], [9.219, 1.029, 20.571], [5.295, 9.866, 21.272], [1.418, 4.777, 14.686], [4.021, 2.723, 22.469], [5.494, 6.186, 20.959], [0.411, 9.933, 18.555], [9.503, 7.973, 20.024], [6.535, 3.104, 16.922], [2.376, 8.149, 17.062], [1.836, 6.932, 19.228], [0.829, 9.909, 15.826], [2.914, 7.749, 22.215], [8.415, 2.444, 17.271], [1.127, 4.399, 20.776], [5.388, 2.653, 20.929], [7.848, 0.986, 22.107], [0.457, 6.395, 20.759], [9.782, 7.538, 16.454], [5.458, 1.258, 16.634], [9.479, 3.871, 18.274], [2.674, 4.402, 22.078], [3.475, 9.704, 22.664], [9.004, 3.816, 20.28], [7.145, 6.98, 19.846], [0.056, 2.597, 21.036], [4.287, 0.87, 18.265], [6.094, 8.134, 21.761], [6.943, 5.974, 22.456], [3.881, 4.306, 20.433], [6.409, 4.372, 20.552], [5.73, 6.974, 13.608], [8.808, 9.507, 22.069], [1.22, 8.344, 21.306], [4.304, 0.673, 15.016], [7.215, 3.241, 15.131], [3.606, 7.687, 18.581], [3.71, 4.107, 18.424], [8.07, 7.608, 21.63], [7.51, 4.765, 17.894], [9.217, 2.656, 22.588], [5.879, 0.715, 13.88], [1.544, 2.732, 22.641], [1.645, 6.157, 22.52], [1.198, 0.74, 21.1], [1.705, 7.541, 14.641], [8.075, 6.621, 18.117], [9.616, 3.205, 13.259], [4.629, 3.99, 16.625], [10.306, 9.836, 20.507], [3.948, 7.776, 20.557], [9.904, 5.852, 18.736], [9.213, 3.053, 15.229], [6.232, 0.043, 22.847], [7.281, 7.399, 14.717], [4.646, 9.493, 18.873], [0.268, 2.448, 18.867], [2.751, 10.178, 13.828], [1.093, 1.094, 17.5], [10.362, 6.24, 14.949], [4.623, 6.019, 18.667], [7.981, 4.3, 21.954], [2.944, 0.363, 16.744], [6.512, 0.925, 20.542], [4.256, 9.137, 15.479], [9.727, 8.047, 13.722], [6.742, 2.738, 22.437], [9.373, 6.032, 21.966], [3.898, 0.927, 20.593], [4.1, 6.014, 22.478], [2.624, 10.044, 11.542], [2.774, 1.122, 22.24], [5.27, 2.671, 18.796], [2.379, 9.009, 15.353], [3.205, 2.514, 14.879], [9.636, 9.275, 15.244], [0.558, 7.886, 17.989], [8.558, 0.933, 13.32], [9.857, 4.638, 16.264], [6.95, 7.274, 16.609], [2.938, 4.2, 15.438], [8.504, 5.911, 14.417], [0.183, 1.926, 16.003], [2.241, 4.601, 17.098], [2.746, 2.211, 18.355]]}, "structure_after_r2SCAN": {"cell_angstrom": [10.5, 10.5, 28.0], "elements": "O O O Si O O O Si Si Si O O O O Si O O O O O O O O O O Si Si O O O Si Si O Si O O Si O O O Si Si Si O Si O O Si O O O O O O O O Si O Si O O Si Si O Si O Si Si O Si O O O Hf O O Hf O O Hf O O O Hf O O Hf Hf Hf O O Hf Hf O O O Hf Hf O O O O O O O Hf O Hf Hf Hf O O O O O O O Hf O O Hf O O Hf O Hf O O O Hf Hf O Hf O O O O O O O O Hf Hf O W O Mg Mg O O O W O O O O", "tags": "100111011010110110000010100110101110001000001010011100100010110000110111221221111112122221112211212222122111121212221111221121111111212112222121111111111111", "positions_angstrom": [[7.085, 9.41, 12.299], [8.244, 7.063, 5.153], [1.873, 1.411, 6.973], [4.676, 5.822, 13.166], [3.389, 6.414, 12.378], [2.18, 6.152, 10.169], [1.326, 9.439, 7.242], [7.646, 6.621, 10.718], [10.064, 2.756, 9.593], [7.905, 9.722, 8.449], [7.238, 2.712, 12.048], [9.821, 8.393, 6.432], [9.002, 7.419, 11.191], [4.06, 5.383, 14.624], [4.308, 3.884, 6.362], [2.45, 1.511, 11.656], [5.924, 3.539, 10.013], [9.495, 9.501, 8.778], [7.973, 9.884, 5.238], [5.726, 4.216, 5.638], [7.394, 2.097, 5.506], [3.8, 10.243, 7.467], [3.505, 3.735, 10.469], [7.485, 3.846, 7.555], [7.59, 6.119, 9.193], [7.238, 3.66, 5.942], [0.405, 1.994, 6.722], [1.085, 3.014, 9.98], [7.46, 5.253, 11.557], [1.698, 5.361, 7.709], [6.122, 9.134, 11.005], [2.68, 9.256, 8.089], [1.858, 4.212, 12.141], [2.218, 3.009, 11.108], [9.38, 1.868, 10.784], [7.784, 0.582, 7.568], [1.443, 4.853, 6.178], [3.001, 4.612, 5.668], [5.221, 4.462, 12.475], [8.394, 4.509, 5.164], [8.338, 4.94, 8.413], [3.43, 1.327, 7.362], [1.965, 6.646, 8.648], [0.536, 7.417, 8.705], [7.306, 10.396, 13.547], [4.382, 4.26, 7.966], [9.252, 4.154, 9.487], [0.031, 8.687, 7.834], [7.431, 8.528, 7.41], [2.398, 9.699, 9.621], [4.603, 9.582, 11.306], [7.765, 9.443, 14.799], [0.649, 3.451, 6.085], [0.347, 5.81, 5.375], [6.91, 9.81, 9.724], [4.195, 2.248, 6.275], [9.213, 5.822, 5.69], [9.158, 5.789, 7.317], [6.441, 3.992, 11.505], [9.852, 1.128, 5.842], [0.841, 8.964, 11.805], [2.03, 5.777, 11.733], [8.248, 0.815, 6.014], [3.086, 7.684, 8.029], [8.273, 8.459, 5.995], [10.147, 2.132, 8.117], [10.281, 7.808, 12.162], [4.476, 3.326, 9.282], [3.798, 1.894, 8.834], [8.755, 2.196, 12.255], [0.645, 6.401, 12.376], [6.31, 7.53, 10.829], [9.283, 0.885, 20.492], [5.36, 9.722, 21.193], [1.484, 4.698, 14.639], [4.086, 2.579, 22.39], [5.559, 6.042, 20.88], [0.485, 9.803, 18.489], [9.57, 7.833, 19.955], [6.605, 2.97, 16.838], [2.449, 8.028, 16.979], [1.903, 6.788, 19.152], [0.875, 9.844, 15.792], [2.979, 7.604, 22.137], [8.479, 2.306, 17.188], [1.191, 4.255, 20.697], [5.453, 2.509, 20.85], [7.913, 0.842, 22.028], [0.521, 6.251, 20.68], [9.872, 7.423, 16.391], [5.51, 1.131, 16.547], [9.546, 3.732, 18.194], [2.739, 4.258, 22.0], [3.54, 9.559, 22.585], [9.065, 3.667, 20.197], [7.212, 6.835, 19.759], [0.12, 2.453, 20.957], [4.362, 0.723, 18.18], [6.158, 7.99, 21.682], [7.008, 5.83, 22.378], [3.945, 4.162, 20.355], [6.473, 4.228, 20.473], [5.805, 6.89, 13.538], [8.873, 9.363, 21.991], [1.284, 8.2, 21.227], [4.354, 0.601, 14.921], [7.284, 3.134, 15.057], [3.674, 7.539, 18.503], [3.791, 3.965, 18.349], [8.134, 7.464, 21.552], [7.568, 4.63, 17.804], [9.282, 2.512, 22.51], [5.928, 0.671, 13.805], [1.608, 2.588, 22.562], [1.709, 6.013, 22.441], [1.263, 0.596, 21.022], [1.711, 7.509, 14.557], [8.135, 6.481, 18.015], [9.667, 3.129, 13.19], [4.702, 3.866, 16.545], [10.37, 9.692, 20.429], [4.012, 7.632, 20.479], [9.954, 5.713, 18.657], [9.282, 2.958, 15.153], [6.296, -0.101, 22.768], [7.406, 7.332, 14.565], [4.711, 9.344, 18.787], [0.34, 2.315, 18.796], [2.753, 10.134, 13.772], [1.161, 0.976, 17.42], [10.421, 6.141, 14.87], [4.695, 5.879, 18.584], [8.045, 4.156, 21.876], [3.013, 0.202, 16.664], [6.576, 0.781, 20.464], [4.306, 9.049, 15.335], [9.661, 7.992, 13.686], [6.806, 2.594, 22.358], [9.438, 5.888, 21.888], [3.962, 0.783, 20.514], [4.164, 5.87, 22.399], [2.614, 10.036, 11.539], [2.838, 0.978, 22.161], [5.338, 2.526, 18.72], [2.43, 8.941, 15.304], [3.252, 2.429, 14.803], [9.679, 9.182, 15.25], [0.633, 7.754, 17.922], [8.585, 0.863, 13.233], [9.917, 4.542, 16.183], [7.09, 7.155, 16.459], [3.001, 4.111, 15.382], [8.585, 5.793, 14.308], [0.274, 1.87, 15.95], [2.309, 4.467, 17.05], [2.823, 2.063, 18.255]]}, "run_times": ["melt and quench of 2 cells with the learned potential PET-MAD, 64 runs (156 atoms): 2,168 to 6,032 s each on 4 vCPUs (AMD EPYC, Intel Xeon).", "r²SCAN relaxation, 128 runs (156 atoms): 76 to 901 s each on 16 vCPUs (AMD EPYC, Intel Xeon).", "HSE06 single point, 4 runs (156 atoms): 387 to 695 s each on 16 vCPUs (AMD EPYC)."]}